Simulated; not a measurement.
{"formula": "MnPtAu2", "space_group": "I4/mmm", "property": "electric field gradients and quadrupole couplings", "method": {"name": "r²SCAN", "program": "dft", "known_error": "These runs use the DFT code's usual PAW data, as the ground state did."}, "notes": ["The gradients are for atoms at rest. Vzz is the tensor's principal value of largest size. A coupling is the size of eQVzz/h, for the isotope's tabulated quadrupole moment Q (Stone, IAEA, INDC(NDS)-0833, 2021). A site's number counts its element's sites in the structure's order.", "Spin–orbit coupling is left out, which can move the gradients at and beside Pt and Au. In our tests it moved some heavy elements' by next to nothing, and Bi's in Bi₂Se₃ by over half.", "We haven't compared a gradient at Pt with measurement, so the known error doesn't cover it.", "The gradients are those of the magnetic state, whose order, uneven filling of the orbitals or slight distortion can give a site a gradient or an asymmetry that the structure's symmetry forbids. Where it makes a site's atoms differ, the largest is given. An NQR line leaves out the hyperfine field of that order, which would split it.", "The remaining notes are on the crystal's structure and ground state.", "r²SCAN can give a metal moments that are too large, or that the real one lacks, and can choose the wrong order."], "caution": "Some of these results are doubtful; see the notes after them.", "values": {"sites": {"Mn": {"Vzz_1e21_V_per_m2": -0.47, "asymmetry": 0.0, "isotope": "55Mn", "quadrupole_coupling_size_MHz": 3.73, "highest_NQR_line_MHz": 1.12}, "Pt": {"Vzz_1e21_V_per_m2": 8.19, "asymmetry": 0.0}, "Au1": {"Vzz_1e21_V_per_m2": -8.95, "asymmetry": 0.07, "Vzz_axis": "at right angles to c", "isotope": "197Au", "quadrupole_coupling_size_MHz": 118, "highest_NQR_line_MHz": 59.2}, "Au2": {"Vzz_1e21_V_per_m2": -10.5, "asymmetry": 0.0, "Vzz_axis": "along c", "isotope": "197Au", "quadrupole_coupling_size_MHz": 139, "highest_NQR_line_MHz": 69.7}}}, "structure": {"cell": {"a": 4.035, "c": 16.072}, "sites": [["Mn", "4e", 0, 0, 0.1375], ["Pt", "4d", 0, 0.5, 0.25], ["Au", "4c", 0, 0.5, 0], ["Au", "4e", 0, 0, 0.3743]], "relaxed_in": "r²SCAN", "starting_structure": "a calculated one from the Alexandria database"}, "ground_state": {"method": "r²SCAN", "program": "dft", "energy_above_hull_meV_per_atom": 49, "magnetic_order": "antiferromagnetic"}, "notes_on_the_results": {"notes": ["At Au1, a coarser mesh of k-points changes the gradient by 7%.", "By Löwdin's projections in the DFT code, Au1's d orbitals hold 9.74 electrons, and dxy + dx²−y² − (dxz + dyz)/2 − dz² is +0.01, with z along the axis of Vzz; Au2's d orbitals hold 9.72 electrons, and dxy + dx²−y² − (dxz + dyz)/2 − dz² is +0.01, with z along the axis of Vzz. These counts move charge from anions to cations, so they compare only between sites with like neighbours, and to about 0.03 electron. A positive imbalance makes Vzz more positive, but uneven p orbitals, which aren't counted, often outweigh it.", "The gradient at Pt is what is left of large parts that cancel.", "The gradient at Au1 and Au2 is less sure than the known error says. Those of linear gold(I) were 11 to 38% too small, and those of square-planar gold(III) up to 1.9 mm/s off, most of all where the measured one is near zero.", "At Mn and Pt, a coarser mesh of k-points may change the gradient by up to a quarter, or by 0.04 × 10²¹ V/m² where it is small."]}, "run_times": {"this_property": ["r²SCAN single point with electric field gradients, 3 runs (16 atoms, 726 k-points, spin-polarised): 70 s to 2.5 min each on 16 vCPUs (Intel Xeon), summing to 4.9 min.", "r²SCAN search for the lowest filling of the orbitals with electric field gradients (16 atoms, 726 k-points, spin-polarised): 2.6 min on 16 vCPUs (Intel Xeon).", "r²SCAN single point with electric field gradients on a coarser k-mesh as a check (16 atoms, 324 k-points, spin-polarised): 4.9 min on 4 vCPUs (Intel Xeon).", "r²SCAN single point (16 atoms, 324 k-points, spin-polarised): 28 s on 16 vCPUs (AMD EPYC).", "Together these used 2.5 vCPU-hours."]}}